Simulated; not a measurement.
{"formula": "InSbS2", "space_group": "R-3m", "property": "Bader charges", "method": {"name": "r²SCAN+rVV10, with Bader's analysis of the density", "program": "our DFT code", "known_error": "In our tests on over 100 crystals, our DFT code's and VASP's mean charges of an element differed by 0.01 e in the median, and by about 0.3 e at most, in perchlorates, where our DFT code's match a calculation with all the electrons."}, "notes": ["A Bader charge is not an oxidation state: in a salt it's usually smaller, and in an alloy it also counts how the atoms share the space.", "Our own script averages the atoms' charges, and gives any maximum of the density on a bond between two like atoms of a non-metal or metalloid to those atoms.", "Electrons between the atoms, as in an electride, count as an atom's unless the density has a maximum there.", "The values leave out spin–orbit coupling."], "structure": {"cell": {"a": 3.701, "c": 24.877}, "sites": [["In", "3a", 0, 0, 0], ["Sb", "3b", 0, 0, 0.5], ["S", "6c", 0, 0, 0.3926]], "relaxed_in": "r²SCAN+rVV10", "starting_structure": "a calculated one from the Alexandria database"}, "values": {"mean_charges_e": {"In": 1.43, "Sb": 0.5, "S": -0.97}, "mean_basin_volumes_Å3": {"In": 14.4, "Sb": 32.5, "S": 25.7}}, "ground_state": {"method": "r²SCAN+rVV10", "program": "our DFT code", "energy_above_hull_meV_per_atom": 107, "magnetic_order": "none"}, "run_times": {"this_property": ["Our DFT code, r²SCAN+rVV10 single point with Bader charges (4 atoms, 2,700 k-points): 20 s on 4 vCPUs (AMD EPYC)."]}}